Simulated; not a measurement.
{"formula": "SrRu2Si2", "space_group": "Fddd", "property": "optical response and colour of a metal", "method": {"name": "r²SCAN", "program": "dft", "known_error": "In our tests on 21 metals, its reflectance near 633 nm missed the measured one by 4 percentage points in the median, but by 19 to 28 in copper, TiN and AuAl₂, and in an earlier test by 38 in VN."}, "notes": ["The spectrum is that of independent particles, without local fields or spin–orbit coupling. The free electrons' damping isn't calculated, but taken as 0.1 eV. The transitions between bands are smeared by 0.1 eV, and their lifetimes, which would smooth peaks and dips, are left out.", "A reflectance is a flat surface's at normal incidence, and the colour is that of its mirror reflection in daylight. They and ε are means over polarisations. The film is free-standing and has that mean ε, and the sunlight is AM1.5G. The sphere is far smaller than the wavelength, and a value for a range is a mean over photon energy.", "The lowest plasmon is taken as the first energy at which ε₁ rises through zero with an ε₂ under 2, or under 5 if that zero is sharp. The strongest peak of energy loss can lie far higher. Over 8 eV ε₁ often grazes zero, so the plasmon can be many eV wide, and another zero could have counted. Its energy hasn't been tested against measurement."], "structure": {"origin_choice": 2, "cell": {"a": 6.182, "b": 10.234, "c": 12.218}, "sites": [["Sr", "8a", 0.125, 0.125, 0.125], ["Ru", "16g", 0.125, 0.125, 0.502], ["Si", "16f", 0.125, 0.4471, 0.125]], "relaxed_in": "r²SCAN", "starting_structure": "a calculated one from the Alexandria database"}, "values": {"unscreened_plasma_energy_of_free_electrons_eV": 1.81, "least_unscreened_plasma_energy_over_polarisations_eV": 1.38, "polarisation_of_plasmon_and_onset": "along b", "lowest_plasmon_eV": 17.13, "interband_onset_eV": null, "reflectance_percent": {"450 nm": 45, "550 nm": 42, "633 nm": 43, "650 nm": 43}, "permittivity_at_633_nm": {"ε1": 5.1, "ε2": 15}, "interband_ε2": {"0.5 eV": 46, "0.75 eV": 22, "1 eV": 27, "1.25 eV": 20, "1.5 eV": 16, "2 eV": 15, "3 eV": 12, "5 eV": 5.8}, "colour_CIELAB": {"L*": 71, "a*": 1, "b*": -2, "C*": 2}, "sunlight_absorbed_by_an_opaque_piece_percent": 53, "daylight_through_a_10_nm_film_percent": 32, "width_of_hyperbolic_range_eV": 0.0, "absorption_of_a_small_sphere_in_water_um2_per_um3": {"400 to 700 nm": 15, "700 to 1350 nm": 7.0}, "mean_interband_ε2_from_800_to_2500_nm": 24}, "ground_state": {"method": "r²SCAN", "program": "dft", "energy_above_hull_meV_per_atom": 0, "magnetic_order": "none"}, "notes_on_the_results": {"notes": ["The free electrons' plasma energy is 1.81 eV (1.5 along a, 2.4 along b and 1.4 along c). The plasmon is given for light polarised along b, where the crystal conducts best. That polarisation's ε₁ first rises through zero at 1.09 eV, but with an ε₂ of 10 that is too damped to count as a plasmon. The lowest zero that is sharp, or has little loss, is the plasmon at 17.13 eV.", "For light polarised along b, the ε₂ of the transitions between bands is already over 1 at 0.3 eV, the lowest energy that is looked at, so no onset is given. A clear window, in which it stays under 1 just above the plasmon, is looked for only where the plasmon lies under 5 eV.", "At 633 nm, by axis, ε is 2.1 + 13i along a, 7.1 + 8.0i along b and 6.3 + 24i along c. Depending on the polarisation, it reflects 43% along a, 32% along b and 53% along c, a contrast of 21 points.", "The absorption of a small sphere of it in water has no strong, clear peak between 0.5 and 5 eV, but rises to 50 μm² per μm³ by 5 eV. The sphere's plasmon needs ε₁ near −3.5 and a small ε₂.", "From 2.29 eV to 3.99 eV, ε₁ is negative for one polarisation and positive for another, and that is the widest of several such stretches. But to count as hyperbolic it has to be larger in size than ε₂ in both, and no such range is 0.05 eV wide. Within that stretch it comes nearest at 3.35 eV, where ε is −1.1 + 6.9i along a, 2.7 + 11i along b and −2.4 + 9.4i along c."]}, "run_times": {"this_property": ["r²SCAN single point with independent-particle optics (10 atoms, 360 k-points, 87 empty bands, k·p interpolation between the k-points): 21 min on 4 vCPUs (AMD EPYC)."]}}